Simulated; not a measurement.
{"material": "amorphous Al₀.₉B₀.₁O₁.₅ on GaN", "family": "amorphous insulators on GaN and silicon carbide", "design": {"channel": "GaN", "host": "Al", "guest": "B", "share": 0.1, "nitrogen": 0}, "what": "one cell of amorphous Al₀.₉B₀.₁O₁.₅", "formula": "Al45B5O75", "method": "Quenched from the melt with the learned potential PET-MAD, which also gave the vibrations, and relaxed with its cell in r²SCAN (our DFT code). The gap with vibrations is from one snapshot, so its difference from the gap at rest is noisy. A gap is at Γ. It passes over one filled level for every 20 anions, and up to as many empty ones that are spread over fewer than ten atoms. Our DFT code is version 0.2.0, and VASP is version 6.6.1, in our patched build r10. PET-MAD gives forces in two ways, as the gradient of its energy and by a quicker direct prediction, which needn't agree with it. This cell was quenched with the gradient, and the glasses in the method's own check against measurements with the direct forces. The optical permittivity is from r²SCAN in VASP.", "check_against_measurements": {"summary": "Barriers for holes were compared with 18 photoemission values from three groups, mostly of simple oxides on GaN. A change of insulator within one group's values was 0.63 eV off, against 1.03 eV for predicting no change, but among the metal oxides alone it was hardly better than predicting no change. Barriers for electrons failed the same check (1.6 eV off, no better than no change), and oxynitrides, the interface's own dipole and the other properties are unchecked.", "properties": {"barrier for holes": {"bar": "missed, with an error in a change of 0.63 eV, where 0.5 was allowed and predicting no change gives 1.03", "least_change_taken_as_resolved": "0.65 eV"}}, "failed": {"barrier for electrons": "an error in a change of 1.63 eV, against a bar of 0.50 and 1.60 for predicting no change"}}, "known_limit": "Against 12 measured cases on GaN and SiC, ten of this method's conduction edges were within about 0.8 eV, as often high as low. MgO's was about 3 eV too low, and that of an oxide of Al and Ti 1.5 eV too high. So a change in the barrier for electrons between insulators was no better than predicting none.", "caveats": ["By our own rule, a cell is partly crystallised if its cations' strongest Bragg peak is over half a perfect crystal's. Glassy ones have 0.15 to 0.4 of it, and some lie between.", "The hybrid's gaps of these glasses can miss those of real films by about 2 eV either way. Silica's is 9.9 eV against a measured 8.9 (Afanas'ev and Stesmans, 2000), and MgO's barriers on GaN are 2.3 eV for holes and 0.1 for electrons, against a measured 1.2 and 2.8 (Supardan and colleagues, 2019)."], "quench_ps": 13.8, "partly_crystallised": false, "density_g_cm3": 2.791, "optical_permittivity_zz": 2.569, "gap_ev": {"r2scan": 4.465, "hse06": 5.558, "dielectric_dependent_pbe0": 7.707, "dielectric_dependent_pbe0_with_vibrations": 7.533}, "cations": {"Al": {"anions_around": 4.422, "median_bond_angstrom": 1.799}, "B": {"anions_around": 3.2, "median_bond_angstrom": 1.396}}, "largest_force_left_ev_angstrom": 0.016, "structure_from_learned_potential": {"lattice_angstrom": [[11.388, 0.0, 0.0], [0.0, 11.388, 0.0], [0.0, 0.0, 11.388]], "sites_fractional": [["Al", 0.6437, 0.6471, 0.3583], ["O", 0.1797, 0.7337, 0.6055], ["O", 0.1246, 0.2905, 0.8768], ["O", 0.4767, 0.0879, 0.8316], ["Al", 0.5411, 0.6699, 0.9427], ["O", 0.9504, 0.6812, 0.3576], ["O", 0.4786, 0.4961, 0.6745], ["Al", 0.724, 0.5562, 0.8147], ["O", 0.1615, 0.0568, 0.5278], ["B", 0.5748, 0.239, 0.5985], ["Al", 0.0514, 0.8544, 0.9158], ["O", 0.2778, 0.9018, 0.6874], ["O", 0.2038, 0.6377, 0.3665], ["Al", 0.3348, 0.3916, 0.11], ["O", 0.8135, 0.2493, 0.7245], ["Al", 0.1779, 0.216, 0.0021], ["O", 0.0091, 0.3773, 0.7164], ["O", 0.834, 0.0917, 0.0871], ["O", 0.1029, 0.598, 0.17], ["O", 0.7847, 0.0106, 0.3002], ["O", 0.8303, 0.0274, 0.6018], ["Al", 0.5331, 0.9936, 0.5643], ["O", 0.1662, 0.8634, 0.418], ["B", 0.867, 0.7549, 0.3937], ["O", 0.6065, 0.3292, 0.6718], ["Al", 0.3997, 0.0216, 0.9784], ["O", 0.6023, 0.4617, 0.8376], ["O", 0.0763, 0.512, 0.9344], ["Al", 0.8299, 0.9946, 0.9674], ["O", 0.3308, 0.4386, 0.9627], ["Al", 0.4138, 0.8423, 0.7595], ["Al", 0.7748, 0.3159, 0.8619], ["O", 0.2683, 0.1827, 0.7209], ["Al", 0.4364, 0.8103, 0.2619], ["Al", 0.7573, 0.1042, 0.7017], ["O", 0.9154, 0.4619, 0.2748], ["Al", 0.4952, 0.4106, 0.9513], ["Al", 0.0328, 0.9202, 0.382], ["O", 0.591, 0.1624, 0.2532], ["O", 0.5179, 0.7791, 0.0426], ["Al", 0.5239, 0.6516, 0.6457], ["Al", 0.8875, 0.3512, 0.6211], ["Al", 0.2495, 0.6286, 0.2204], ["O", 0.3836, 0.6586, 0.5674], ["O", 0.8982, 0.2992, 0.9652], ["Al", 0.2081, 0.1931, 0.2427], ["O", 0.8371, 0.4601, 0.8387], ["Al", 0.1599, 0.3198, 0.7148], ["O", 0.1044, 0.2348, 0.3515], ["Al", 0.6078, 0.1131, 0.9075], ["O", 0.7011, 0.669, 0.9149], ["O", 0.8622, 0.5886, 0.0819], ["O", 0.2683, 0.67, 0.9455], ["O", 0.9045, 0.8573, 0.4474], ["B", 0.712, 0.5498, 0.5774], ["O", 0.0251, 0.9506, 0.2275], ["Al", 0.9146, 0.0683, 0.2375], ["O", 0.1493, 0.2816, 0.5637], ["Al", 0.8418, 0.2454, 0.1001], ["O", 0.529, 0.5435, 0.0369], ["O", 0.3192, 0.7542, 0.1723], ["O", 0.477, 0.3238, 0.0838], ["Al", 0.9733, 0.3335, 0.3439], ["O", 0.6739, 0.5641, 0.2318], ["Al", 0.8128, 0.7222, 0.0078], ["O", 0.3517, 0.5156, 0.1968], ["Al", 0.2045, 0.3479, 0.4334], ["Al", 0.2615, 0.7412, 0.471], ["O", 0.1272, 0.1173, 0.108], ["O", 0.7315, 0.3508, 0.143], ["O", 0.5571, 0.0271, 0.0244], ["O", 0.7503, 0.7484, 0.3776], ["O", 0.3703, 0.8897, 0.8979], ["O", 0.3738, 0.8465, 0.3984], ["O", 0.1113, 0.8149, 0.7841], ["O", 0.9299, 0.2783, 0.4908], ["O", 0.5601, 0.907, 0.2328], ["O", 0.5278, 0.4054, 0.2927], ["O", 0.3152, 0.1584, 0.9586], ["O", 0.6387, 0.9856, 0.454], ["O", 0.7351, 0.0478, 0.8489], ["B", 0.181, 0.813, 0.6913], ["Al", 0.0552, 0.1668, 0.4877], ["O", 0.9181, 0.2289, 0.2338], ["Al", 0.4372, 0.3426, 0.404], ["Al", 0.2693, 0.054, 0.6341], ["Al", 0.9947, 0.3909, 0.8733], ["O", 0.0896, 0.4422, 0.3917], ["O", 0.2117, 0.3074, 0.1273], ["O", 0.5186, 0.2542, 0.4974], ["Al", 0.8108, 0.988, 0.458], ["Al", 0.2322, 0.5334, 0.8883], ["O", 0.4514, 0.3344, 0.813], ["O", 0.687, 0.6188, 0.6784], ["O", 0.9609, 0.9719, 0.9063], ["O", 0.6072, 0.1252, 0.6374], ["O", 0.9635, 0.0611, 0.4101], ["O", 0.9612, 0.7345, 0.9652], ["O", 0.5217, 0.8674, 0.6527], ["O", 0.3147, 0.2793, 0.3318], ["O", 0.6551, 0.2551, 0.9334], ["Al", 0.5123, 0.5442, 0.2006], ["Al", 0.2984, 0.8077, 0.0196], ["O", 0.3316, 0.4249, 0.4924], ["O", 0.6261, 0.5801, 0.4968], ["Al", 0.6311, 0.0279, 0.3049], ["O", 0.149, 0.8628, 0.0346], ["Al", 0.5881, 0.2976, 0.1934], ["O", 0.504, 0.6729, 0.296], ["Al", 0.797, 0.4904, 0.1849], ["Al", 0.6051, 0.8939, 0.0847], ["Al", 0.1723, 0.9733, 0.1491], ["Al", 0.0172, 0.6088, 0.0417], ["O", 0.2415, 0.0461, 0.286], ["O", 0.7984, 0.4714, 0.5752], ["O", 0.7555, 0.8663, 0.0384], ["O", 0.4824, 0.6993, 0.7969], ["O", 0.2386, 0.4679, 0.7339], ["Al", 0.2781, 0.9767, 0.4186], ["O", 0.3293, 0.958, 0.0993], ["Al", 0.0477, 0.5722, 0.3226], ["O", 0.3857, 0.0393, 0.5296], ["Al", 0.3356, 0.5156, 0.6165], ["Al", 0.3772, 0.2024, 0.8242], ["B", 0.5331, 0.4031, 0.7391]]}, "structure_after_r2scan": {"lattice_angstrom": [[11.352, 0.004, -0.16], [0.004, 11.58, 0.201], [-0.16, 0.201, 11.177]], "sites_fractional": [["Al", 0.6381, 0.6543, 0.3554], ["O", 0.1939, 0.7345, 0.6149], ["O", 0.1279, 0.2897, 0.8724], ["O", 0.4811, 0.0924, 0.8373], ["Al", 0.5469, 0.6761, 0.9432], ["O", 0.9469, 0.6805, 0.3581], ["O", 0.4769, 0.4858, 0.6764], ["Al", 0.722, 0.5506, 0.8227], ["O", 0.1664, 0.0586, 0.5264], ["B", 0.584, 0.2463, 0.6158], ["Al", 0.0504, 0.8582, 0.907], ["O", 0.2863, 0.906, 0.6858], ["O", 0.1983, 0.64, 0.3711], ["Al", 0.3267, 0.3937, 0.1157], ["O", 0.8238, 0.2406, 0.7176], ["Al", 0.1785, 0.2109, 0.0], ["O", 0.0087, 0.3794, 0.7081], ["O", 0.8344, 0.0894, 0.0834], ["O", 0.0982, 0.5944, 0.1688], ["O", 0.7831, 0.0121, 0.2969], ["O", 0.8402, 0.0211, 0.6034], ["Al", 0.5405, 0.0081, 0.5694], ["O", 0.1664, 0.8653, 0.426], ["B", 0.8662, 0.7543, 0.3953], ["O", 0.6149, 0.3239, 0.7047], ["Al", 0.4067, 0.0127, 0.9904], ["O", 0.5959, 0.4639, 0.8532], ["O", 0.0692, 0.5096, 0.927], ["Al", 0.8354, 0.9921, 0.9689], ["O", 0.319, 0.4511, 0.9662], ["Al", 0.4222, 0.8475, 0.7623], ["Al", 0.7752, 0.3079, 0.8489], ["O", 0.2737, 0.1838, 0.7223], ["Al", 0.4259, 0.8219, 0.2442], ["Al", 0.7699, 0.0969, 0.7022], ["O", 0.908, 0.464, 0.2778], ["Al", 0.4779, 0.4273, 0.9573], ["Al", 0.0331, 0.9205, 0.3829], ["O", 0.5868, 0.1666, 0.2555], ["O", 0.534, 0.7798, 0.0455], ["Al", 0.5238, 0.6349, 0.6439], ["Al", 0.8879, 0.3473, 0.611], ["Al", 0.2445, 0.6231, 0.2261], ["O", 0.3869, 0.6514, 0.5603], ["O", 0.902, 0.2963, 0.9599], ["Al", 0.2079, 0.1903, 0.2427], ["O", 0.8325, 0.4518, 0.8285], ["Al", 0.1593, 0.3204, 0.7117], ["O", 0.1027, 0.2334, 0.346], ["Al", 0.6158, 0.1077, 0.912], ["O", 0.7037, 0.6686, 0.9123], ["O", 0.8611, 0.587, 0.0767], ["O", 0.2476, 0.6771, 0.927], ["O", 0.906, 0.8556, 0.446], ["B", 0.7077, 0.5417, 0.5738], ["O", 0.0244, 0.951, 0.2255], ["Al", 0.9134, 0.072, 0.2334], ["O", 0.1477, 0.2779, 0.5617], ["Al", 0.8213, 0.2439, 0.0853], ["O", 0.5165, 0.5542, 0.0394], ["O", 0.314, 0.7396, 0.1604], ["O", 0.47, 0.332, 0.0864], ["Al", 0.97, 0.3309, 0.3336], ["O", 0.6702, 0.5704, 0.2315], ["Al", 0.8173, 0.7233, 0.0047], ["O", 0.345, 0.511, 0.2061], ["Al", 0.2034, 0.3436, 0.4292], ["Al", 0.2634, 0.7414, 0.4711], ["O", 0.1264, 0.1142, 0.1065], ["O", 0.7239, 0.3576, 0.1417], ["O", 0.5657, 0.0206, 0.0309], ["O", 0.7481, 0.7479, 0.3846], ["O", 0.3748, 0.8871, 0.9043], ["O", 0.3706, 0.847, 0.3903], ["O", 0.1059, 0.8385, 0.7694], ["O", 0.9288, 0.2741, 0.483], ["O", 0.5653, 0.9056, 0.2381], ["O", 0.528, 0.4082, 0.2967], ["O", 0.3164, 0.1467, 0.9676], ["O", 0.6424, 0.9928, 0.4577], ["O", 0.7363, 0.0405, 0.8481], ["B", 0.1869, 0.8216, 0.6893], ["Al", 0.0551, 0.1641, 0.4853], ["O", 0.9091, 0.2311, 0.2241], ["Al", 0.4365, 0.3464, 0.4079], ["Al", 0.2773, 0.0597, 0.6344], ["Al", 0.9929, 0.3874, 0.8674], ["O", 0.0911, 0.438, 0.3815], ["O", 0.2096, 0.3025, 0.1233], ["O", 0.522, 0.275, 0.5175], ["Al", 0.8131, 0.986, 0.4577], ["Al", 0.2209, 0.5388, 0.8783], ["O", 0.4464, 0.3357, 0.828], ["O", 0.6856, 0.6043, 0.6786], ["O", 0.9612, 0.9747, 0.8999], ["O", 0.6199, 0.132, 0.64], ["O", 0.9653, 0.0593, 0.4066], ["O", 0.9651, 0.7348, 0.9592], ["O", 0.5327, 0.8953, 0.6723], ["O", 0.3161, 0.2769, 0.334], ["O", 0.6819, 0.2381, 0.9497], ["Al", 0.5054, 0.5503, 0.2037], ["Al", 0.2886, 0.8004, 0.0114], ["O", 0.3274, 0.4236, 0.4894], ["O", 0.618, 0.5789, 0.4944], ["Al", 0.6293, 0.0305, 0.3036], ["O", 0.1519, 0.8745, 0.0275], ["Al", 0.5847, 0.3037, 0.1977], ["O", 0.4975, 0.68, 0.2896], ["Al", 0.7889, 0.4929, 0.1833], ["Al", 0.6199, 0.8894, 0.0939], ["Al", 0.1722, 0.9725, 0.151], ["Al", 0.0153, 0.6039, 0.0344], ["O", 0.2433, 0.0462, 0.2859], ["O", 0.791, 0.4623, 0.5648], ["O", 0.7669, 0.8629, 0.0422], ["O", 0.4849, 0.6999, 0.7914], ["O", 0.2349, 0.4688, 0.7285], ["Al", 0.2814, 0.9747, 0.4215], ["O", 0.3427, 0.9425, 0.1188], ["Al", 0.0379, 0.5694, 0.3215], ["O", 0.3911, 0.0452, 0.5265], ["Al", 0.3328, 0.5126, 0.6116], ["Al", 0.3787, 0.2011, 0.8343], ["B", 0.5316, 0.4003, 0.7553]]}, "run_times": ["r²SCAN and HSE06 on the channel's crystal in our DFT code (4 atoms): 11 s on 16 vCPUs (Intel Xeon).", "melt and quench of the insulator on the channel with PET-MAD, 10 runs (307 atoms): 722 to 2,619 s each on 16 vCPUs (AMD EPYC, Intel Xeon).", "r²SCAN relaxation of the stack in our DFT code, 10 runs (397 atoms): 293 to 1,126 s each on 16 vCPUs (AMD EPYC, Intel Xeon).", "melt, quench and vibrations of the glass with PET-MAD, on its energy's gradient, 6 runs (125 atoms): 2,302 to 2,763 s each on 4 vCPUs (Intel Xeon).", "r²SCAN relaxation of the glass in our DFT code, 6 runs (125 atoms): 139 to 656 s each on 16 vCPUs (AMD EPYC).", "levels of the glass in our DFT code, once with HSE06 and twice with dielectric-dependent PBE0, 6 runs (125 atoms): 129 to 188 s each on 16 vCPUs (AMD EPYC)."]}